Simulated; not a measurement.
{"series": "A molecule parts over two of the surface's atoms (the etchant: HCl; the proton's relay: none; the surface: bare β-Ga₂O₃(010); the atoms to which its halves are drawn: Ga and O; the earlier steps' gas: HCl)", "what_changes": "the number of earlier steps on that atom", "about": "These values are gathered from the members' own records, and the series may have further members that aren't given here. A pair of members is compared in the methods that have both. The methods disagree on it if two put it in opposite orders, each by more than any stated margin, and it's otherwise too close to tell if one is within that margin. Signs are counted likewise. A percentage is null where the mean size is within the margin. Agreement between methods doesn't show that they're right.", "quantities": [{"quantity": "the reaction energy, in eV", "methods_and_checks": ["Plane-wave PAW DFT on slabs in VASP 6.6.1, with no zero-point terms. A learned potential proposed the structures, r²SCAN+rVV10 converged them, and any other method is a single point on those. This sort of step hasn't been checked against measurements. Where 17 saddles from the same search were set against experiments, mostly for small molecules on silicon and metals, r²SCAN+rVV10's energy from the gas was off by 0.38 eV on average (70% of their mean size), and too low in 16. These checks, and any counts of repeated searches, are from calculations in our DFT code, another code. The quickest 26 of 28 steps that were searched afresh in both codes had the same sort of outcome, though in one a search found only a part of the path. Their r²SCAN+rVV10 barriers and other energies differed by a mean 0.018 eV (under 2%), and by at most 0.05 eV but for two reaction energies (0.13 and 0.28 eV), whose searches probably found different products. The other 2 weren't compared. RPBE has no dispersion term, so can put a state that dispersion binds, as it does a large adsorbed molecule, far too high. The methods' agreement is therefore also counted without it."], "members": [{"member": "0", "note": "Its path ends as Cl (on 2 Ga) + H (on 1 O). It's to the lowest product found, which is at another bond or site than the path. The path's own is -2.46 eV in r²SCAN+rVV10.", "r²SCAN+rVV10": -2.79, "HSE06-D3(BJ)": -2.76, "rev-vdW-DF2": -2.46, "RPBE": -1.91}, {"member": "1", "note": "Its own record lists a doubt. In the surface after the step H124 lies 1.9 Å under Ga105, where it may not get directly from the gas. It ends as *GaCl–Cl + H (on 1 O).", "r²SCAN+rVV10": -1.84, "HSE06-D3(BJ)": -1.9, "rev-vdW-DF2": -1.66, "RPBE": -1.44}, {"member": "2", "note": "Other bonds changed too, so its value isn't this step's. In its product the new halogen also bridges to a second cation, Ga107."}], "agreement": {"margin": 0.03, "all methods but RPBE": {"on_each_member's_sign": {"agree": 2, "disagree": 0}, "on_each_pair's_order": {"agree": 1, "disagree": 0}}, "all methods": {"on_each_member's_sign": {"agree": 2, "disagree": 0}, "on_each_pair's_order": {"agree": 1, "disagree": 0}}, "HSE06-D3(BJ) against r²SCAN+rVV10": {"on_each_member's_sign": {"agree": 2, "disagree": 0}, "on_each_pair's_order": {"agree": 1, "disagree": 0}, "mean_difference": -0.015, "mean_absolute_difference_as_percent_of_the_mean_size": 1.9, "mean_absolute_difference_in_changes_between_members_as_percent_of_their_mean_size": 9.5}, "rev-vdW-DF2 against r²SCAN+rVV10": {"on_each_member's_sign": {"agree": 2, "disagree": 0}, "on_each_pair's_order": {"agree": 1, "disagree": 0}, "mean_difference": 0.255, "mean_absolute_difference_as_percent_of_the_mean_size": 11.0, "mean_absolute_difference_in_changes_between_members_as_percent_of_their_mean_size": 15.8}, "RPBE against r²SCAN+rVV10": {"on_each_member's_sign": {"agree": 2, "disagree": 0}, "on_each_pair's_order": {"agree": 1, "disagree": 0}, "mean_difference": 0.64, "mean_absolute_difference_as_percent_of_the_mean_size": 27.6, "mean_absolute_difference_in_changes_between_members_as_percent_of_their_mean_size": 50.5}}}]}